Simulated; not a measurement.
{"formula": "Cd4Te3Se", "space_group": "R3m", "property": "point defect", "of": {"defect": "Te on Se's site"}, "method": {"name": "r²SCAN+rVV10 supercell at one k-point, searched from several starting structures in PBEsol, corrected for its size, and set against HSE06's band edges", "program": "VASP 6.6.1, with our DFT code for the band edges and the permittivity, and pydefect 0.10.1 for the correction", "known_error": "This sort of defect wasn't checked systematically, but donors' levels deeper than 0.1 eV were 0.4 eV from measured ones on average, and anion vacancies' 0.6 eV; formation energies were 0.5 eV off for Schottky and Frenkel pairs, nearly all in halides, and a like calculation of neutral oxygen vacancies was 0.8 eV off."}, "notes": ["Charges from +2 to −2 were calculated, in a supercell of 56 atoms whose images lie 12.0 Å apart. There, at one mean-value k-point, away from Γ, VASP relaxed 15 defect structures with PBEsol, and then, with r²SCAN+rVV10, the best at each charge that the defect held. A relaxation stops, often at its first step in the second functional, once it is predicted to gain under 4 meV more in the first or 8 meV in the second, and that gain is counted. One that runs out of steps may have up to 50 meV left. The size correction (after Kumagai and Oba) uses a static permittivity of 10.5 to 10.6 by axis.", "An electron that might trap itself beside it wasn't sought. Only the nearest neighbours are listed, so longer bonds may be left out.", "The remaining notes are on the crystal's structure and ground state.", "Without spin–orbit coupling, a narrow gap in r²SCAN+rVV10 of a compound of Sb, Te, Hg or Tl can be too wide as well as too narrow.", "With spin–orbit coupling a gap in r²SCAN+rVV10 is usually too narrow, so it needn't be nearer the real one than the gap without."], "caution": "Some of these results are doubtful; see the notes after them.", "structure": {"cell": {"a": 4.536, "c": 44.43}, "sites": [["Cd", "3a", 0, 0, 0], ["Cd", "3a", 0, 0, 0.2473], ["Cd", "3a", 0, 0, 0.4948], ["Cd", "3a", 0, 0, 0.7424], ["Te", "3a", 0, 0, 0.184], ["Te", "3a", 0, 0, 0.4315], ["Te", "3a", 0, 0, 0.9364], ["Se", "3a", 0, 0, 0.6829]], "relaxed_in": "r²SCAN+rVV10", "starting_structure": "a calculated one from the Alexandria database"}, "values": {"host_band_gap_eV": 1.19, "stable_charges": [0], "transition_levels": [], "formation_energy_with_fermi_level_at_valence_band_top_eV": {"0": -0.11}, "formation_energy_with_fermi_level_in_mid_gap_eV": -0.11, "growth_for_these_energies": {"favours_the_defect": "most", "chemical_potentials_from_elements_at_0_K_eV": {"Te": 0.0, "Se": -0.42}, "in_equilibrium_with": ["the phases into which the crystal would decompose, in its place", "solid CdTe from the Materials Project"]}}, "ground_state": {"method": "r²SCAN+rVV10", "program": "our DFT code", "energy_above_hull_meV_per_atom": 14, "magnetic_order": "none"}, "notes_on_the_results": {"notes": ["Its formation energy is below zero at every Fermi level, so either the crystal takes up this defect in bulk, or a competing phase that would limit it isn't listed.", "Aligned by the mean electrostatic potential, HSE06's valence-band top lies 0.22 eV below r²SCAN+rVV10's, and its conduction-band bottom 0.21 eV above r²SCAN+rVV10's, whose gap is 0.76 eV with the supercell's settings. These values leave out spin–orbit coupling, which narrows the ground state's gap by 0.26 eV. Unless it is said below, a deep level stays put while those edges move, so its depth changes by that edge's shift.", "The defect is neutral at every Fermi level, with no level in the gap.", "At a charge of 0, it has 4 Cd at 2.78 to 2.85 Å, where Se had 4 Cd at 2.64 to 2.72 Å.", "These energies put the crystal 14 meV per atom above its competing phases of other formulas, which is within the functional's error, so it is taken as level with them, which narrows the chemical potentials' range or fixes them.", "With the Fermi level at the valence-band top, the formation energy is 1.35 eV at a charge of +2. By these runs that charge is never stable, and in a larger cell the defect may not keep it.", "The remaining notes are on the crystal's structure and ground state.", "Another structure of this formula, one from the Materials Project in space group Pmm2, lies 6 meV per atom below the crystal."]}, "run_times": {"this_property": ["Our DFT code, r²SCAN single point, 2 runs (8 atoms): 11 s (49 k-points) and 16 s (128 k-points) on 4 vCPUs (AMD EPYC).", "Our DFT code, r²SCAN single point with band energies, 3 runs (8 atoms, 100 k-points): from 12 s (bands at 3 k-points) to 24 s (bands at 59 k-points) on 4 vCPUs, summing to 59 s.", "Our DFT code, HSE06 single point (8 atoms, 100 k-points): 95 s on 16 vCPUs (AMD EPYC).", "Our DFT code, r²SCAN DFPT Γ-point phonons, permittivity and Born charges with their ground state (8 atoms, 100 k-points, 675-point k-mesh for the density and further k-points of its own for the field's response): 1.9 min on 16 vCPUs (AMD EPYC).", "pydefect, finite-size charge corrections, 15 runs: 2 to 3 s each on 4 vCPUs, summing to 36 s.", "Its runs, timed or not, include those on the perfect crystal, and any on an element, but not those behind its hull of competing phases."]}}